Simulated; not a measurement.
{"formula": "La2MgNi4Ga3", "space_group": "P-4m2", "property": "orbital make-up of the electronic states", "method": {"name": "r²SCAN, with Löwdin's projections of the states", "program": "our DFT code", "known_error": "In our tests on 61 crystals, our DFT code and VASP agreed within 0.05 eV on a centre and 1 point on a share nine times in ten, but another choice of orbitals often changes a share by 10 to 60% of itself, and typically moves a centre by 0.1 eV, or by 0.3 for an early metal's d and 0.7 for a metal's p."}, "notes": ["Our DFT code projects the states on free atoms' orbitals, made orthogonal by Löwdin's method, and our own script averages over energy, so counts and shares are approximate.", "A shell's centre is the mean energy of the middle 80% of its filled states, over all its element's atoms, and its marks are the means around their 10% and 90% points. Its count includes its share of the bonds, so a formally empty shell has one too.", "Energies are from the Fermi level, and states are counted down to −12 eV, or −17 for La 5d, Ga 4s and Ga 4p. A shell may have gaps between its marks, so its centre is a mean and needn't be a level. Weight in a distant band can pull a mark far out, and the centre too.", "Densities of states are of both spins, and are converged to about 5%, except beside narrow peaks and in dips. Those at the Fermi level are averaged over about 0.1 eV, so beside a steep edge they take in its tail.", "The rest of the states lies in shells that aren't named, such as most elements' outer s, or in no orbital, as between the atoms. Most metals' empty p shells aren't projected on, so their neighbours' counts and shares take in part of that weight.", "The d shell of La is wide enough to take in part of the neighbours' states, so its weight in the filled states and at the Fermi level can be too high.", "The f shell of La is empty in the free atom, so its count is mixed in from other states, and its weight in the filled states and at the Fermi level depends much on the projection."], "values": {"filled_shells": {"La 5d": {"electrons_per_atom": 2.3, "centre_eV": -2.48, "lower_mark_eV": -6.4, "upper_mark_eV": -0.3}, "La 4f": {"electrons_per_atom": 0.2, "centre_eV": -1.64, "lower_mark_eV": -3.9, "upper_mark_eV": -0.2}, "Ni 3d": {"electrons_per_atom": 8.9, "centre_eV": -1.8, "lower_mark_eV": -2.8, "upper_mark_eV": -1.0}, "Ga 4s": {"electrons_per_atom": 1.3, "centre_eV": -6.68, "lower_mark_eV": -8.0, "upper_mark_eV": -2.8}, "Ga 4p": {"electrons_per_atom": 2.5, "centre_eV": -2.61, "lower_mark_eV": -5.2, "upper_mark_eV": -0.5}}, "states_at_the_fermi_level_per_eV_per_atom": 0.72, "mean_states_per_eV_per_atom_in_ranges_from_the_fermi_level": {"−1.5 to 0 eV": 0.89, "−0.3 to 0 eV": 0.74, "0 to 0.3 eV": 0.8, "0 to 1.5 eV": 0.6}, "shares_at_the_fermi_level_percent": {"Ni 3d": 33, "Ga 4p": 29, "La 5d": 23, "La 4f": 3, "Ga 4s": 2, "the rest": 10}, "states_at_the_fermi_level_per_eV_per_atom_of_its_element": {"La 5d": 0.85, "La 4f": 0.098, "Ni 3d": 0.59, "Ga 4s": 0.056, "Ga 4p": 0.69}}, "structure": {"cell": {"a": 4.2, "c": 10.103}, "sites": [["La", "2g", 0, 0.5, 0.2627], ["Mg", "1a", 0, 0, 0], ["Ni", "1c", 0.5, 0.5, 0.5], ["Ni", "1d", 0, 0, 0.5], ["Ni", "2g", 0, 0.5, 0.8565], ["Ga", "1b", 0.5, 0.5, 0], ["Ga", "2g", 0, 0.5, 0.6139]], "relaxed_in": "r²SCAN", "starting_structure": "a calculated one from the Alexandria database"}, "ground_state": {"method": "r²SCAN", "program": "our DFT code", "energy_above_hull_meV_per_atom": 52, "magnetic_order": "none"}, "notes_on_the_results": {"notes": ["Within 1.5 eV of the Fermi level the density of states, per eV and atom and averaged over about 0.1 eV, is highest (4.14) at the lower end of that range. Within 1.5 eV of the Fermi level it is lowest (0.38) at the upper end of that range."]}, "run_times": {"this_property": ["Our DFT code, r²SCAN single point with density of states (10 atoms, 324 k-points, 1,792-point k-mesh for the density of states): 51 s on 16 vCPUs (AMD EPYC)."]}}